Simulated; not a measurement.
{"formula": "La2AlGe3", "space_group": "Pmm2", "property": "relaxed structure and formation energy", "method": {"name": "r²SCAN", "program": "dft", "known_error": "On alloys and other crystals with few anions or none in our tests, it missed measured formation enthalpies by 0.05 eV per atom and volumes by 1.5% on average. Its competing phases and elements may have used any of our builds. Put on one zero, their energies agreed within 0.13 meV per atom in nine of ten, but about one magnetic run in fifty ended in another state."}, "notes": ["A learned potential took the relaxation's first steps, and DFT finished it. No distortion of lower symmetry was looked for, except any that an order of spins or orbitals brings, so the crystal may be unstable against one.", "The hull is built from a list of measured and predicted phases of these elements, in the same method. Most of those were relaxed by a learned potential and then loosely by DFT, which in a few left the potential's cell as it was.", "The states at the Fermi level are averaged over about 0.1 eV.", "A label such as La1 counts that element's sites, in the structure's order.", "The formation energy is relative to double hcp La, fcc Al and diamond Ge."], "values": {"formation_energy_eV_per_atom": -0.734, "energy_above_hull_meV_per_atom": 54, "cohesive_energy_eV_per_atom": 4.58, "band_gap_eV": 0.0, "states_at_fermi_level_per_eV_per_atom": 0.55, "unenhanced_sommerfeld_coefficient_mJ_per_K2_per_mol_of_atoms": 1.29, "density_g_per_cm3": 6.06, "volume_Å3_per_atom": 23.88, "magnetic_order": "none", "dimensions_of_bonding": 3, "is_polar": true, "nearest_neighbours_Å": {"Al–Ge": 2.48, "Ge–Ge": 2.53, "La–Ge": 3.28}, "neighbours": {"La1": "10 Ge (4 at 3.31, 2 at 3.32 and 4 at 3.37 Å) and 2 Al at 3.36 Å", "La2": "8 Ge (2 at 3.28, 4 at 3.29 and 2 at 3.34 Å) and 4 Al at 3.35 Å", "Al": "3 Ge (1 at 2.48 and 2 at 2.49 Å) and 6 La (4 at 3.35 and 2 at 3.36 Å)", "Ge1": "1 Al at 2.48 Å, 2 Ge at 2.53 Å and 6 La (4 at 3.29 and 2 at 3.32 Å)", "Ge2": "3 Ge (2 at 2.53 and 1 at 2.57 Å) and 6 La (2 at 3.28 and 4 at 3.31 Å)", "Ge3": "2 Al at 2.49 Å, 1 Ge at 2.57 Å and 6 La (2 at 3.34 and 4 at 3.37 Å)"}, "lowest_mixture_of_other_formulas": [{"formula": "La3Ge5", "space_group": "Fdd2", "share_of_atoms": 0.533, "formation_energy_eV_per_atom": -0.855, "structure_is_from": "the Materials Project"}, {"formula": "LaAlGe", "space_group": "I4_1md", "share_of_atoms": 0.3, "formation_energy_eV_per_atom": -0.803, "structure_is_from": "the Materials Project"}, {"formula": "LaAl2Ge2", "space_group": "P-3m1", "share_of_atoms": 0.167, "formation_energy_eV_per_atom": -0.549, "structure_is_from": "the Materials Project"}], "energy_above_that_mixture_meV_per_atom": 54}, "structure": {"cell": {"a": 4.362, "b": 4.355, "c": 7.544}, "sites": [["La", "1a", 0, 0, 0], ["La", "1b", 0, 0.5, 0.4853], ["Al", "1c", 0.5, 0, 0.661], ["Ge", "1c", 0.5, 0, 0.3325], ["Ge", "1d", 0.5, 0.5, 0.1604], ["Ge", "1d", 0.5, 0.5, 0.8203]], "relaxed_in": "r²SCAN", "before_relaxation": {"source": "a calculated one from the Alexandria database", "space_group": "Pmm2", "cell": {"a": 4.31, "b": 4.338, "c": 7.708}, "sites": [["La", "1a", 0, 0, 0], ["La", "1b", 0, 0.5, 0.4882], ["Al", "1c", 0.5, 0, 0.6625], ["Ge", "1c", 0.5, 0, 0.3371], ["Ge", "1d", 0.5, 0.5, 0.1605], ["Ge", "1d", 0.5, 0.5, 0.8214]]}}, "notes_on_the_results": {"notes": ["Another structure of this formula, one built by analogy in space group Pnma, lies 48 meV per atom below the crystal. That structure has a formation energy of −0.782 eV per atom and 24.2 Å³ per atom, and is listed with 24 atoms in its primitive cell. On its own mesh of k-points, that structure's gap is zero in r²SCAN.", "No lower state came from starting with parallel or opposed spins."]}, "run_times": {"relaxation_and_ground_state": ["The learned potential PET-MAD, first guess at the structure, which DFT may not use (6 atoms): 11 s on 4 vCPUs (AMD EPYC).", "r²SCAN single point, 11 runs: from 10 s (6 atoms, 224 k-points, light settings) to 30 s (6 atoms, 64 k-points, spin-polarised) on 4 vCPUs (Intel Xeon), summing to 3.8 min.", "r²SCAN single point (12 atoms, 108 k-points, spin-polarised, light settings): 11 s on 16 vCPUs (AMD EPYC).", "r²SCAN relaxation (6 atoms, 280 k-points, 6 steps): 44 s on 4 vCPUs (Intel Xeon).", "r²SCAN single point with band energies (6 atoms, 300 k-points, bands at 282 k-points): 10 s on 16 vCPUs (Intel Xeon).", "Together these used 25 vCPU-minutes."]}}